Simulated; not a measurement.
{"formula": "La2Ag3In5", "space_group": "Cmc2_1", "property": "Bader charges", "method": {"name": "r²SCAN, with Bader's analysis of the density", "program": "our DFT code", "known_error": "In our tests on over 100 crystals, our DFT code's and VASP's mean charges of an element differed by 0.01 e in the median, and by about 0.3 e at most, in perchlorates, where our DFT code's match a calculation with all the electrons."}, "notes": ["Sites are numbered by element in the order of the structure's list, and are given only where an element's atoms differ by 0.05 e or more.", "A Bader charge is not an oxidation state: in a salt it's usually smaller, and in an alloy it also counts how the atoms share the space.", "Our own script averages the atoms' charges, and gives any maximum of the density on a bond between two like atoms of a non-metal or metalloid to those atoms.", "Electrons between the atoms, as in an electride, count as an atom's unless the density has a maximum there."], "structure": {"cell": {"a": 4.815, "b": 27.075, "c": 7.492}, "sites": [["La", "4a", 0, 0.0147, 0], ["La", "4a", 0, 0.327, 0.0227], ["Ag", "4a", 0, 0.1059, 0.7185], ["Ag", "4a", 0, 0.2756, 0.527], ["Ag", "4a", 0, 0.4489, 0.796], ["In", "4a", 0, 0.1037, 0.3225], ["In", "4a", 0, 0.2058, 0.8212], ["In", "4a", 0, 0.2103, 0.228], ["In", "4a", 0, 0.379, 0.5045], ["In", "4a", 0, 0.4493, 0.1915]], "relaxed_in": "r²SCAN", "starting_structure": "a calculated one from the Alexandria database"}, "values": {"mean_charges_e": {"La": 1.42, "Ag": -0.73, "In": -0.13}, "charges_of_unlike_sites_e": {"Ag1": -0.73, "Ag2": -0.66, "Ag3": -0.78, "In1": -0.24, "In2": -0.04, "In3": -0.13, "In4": 0.05, "In5": -0.3}, "mean_basin_volumes_Å3": {"La": 24.1, "Ag": 23.6, "In": 25.0}}, "ground_state": {"method": "r²SCAN", "program": "our DFT code", "energy_above_hull_meV_per_atom": 9, "magnetic_order": "none"}, "run_times": {"this_property": ["Our DFT code, r²SCAN single point with Bader charges (20 atoms, 200 k-points): 42 s on 16 vCPUs (AMD EPYC)."]}}